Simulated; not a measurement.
{"formula": "SrZnPF", "space_group": "P4/nmm", "property": "vacancy", "of": {"defect": "Zn vacancy", "charge": 0}, "method": {"name": "r²SCAN supercell, relaxed in a fixed cell", "program": "dft", "known_error": "In 25 pure metals the vacancy's energy was 0.3 eV from the measured one on average and up to 1.1 eV off, and five vacancies other than O's in compounds with a gap were 0.2 to 1.1 eV too low; no alloy or metallic compound was checked, and of magnetic compounds only two oxides, whose O vacancies were 0.3 and 0.9 eV too high."}, "notes": ["It is in a supercell of 64 atoms that repeats every 11.4 Å.", "In the compound the chemical potential of Zn is at most its element's, and wherever it is lower, the vacancy costs less by as much.", "This functional tends to spread holes that may really be localised, with a distortion and a deep level, and no starting structure was made to localise a single one.", "Only the neutral defect was calculated, though in a crystal with a gap a charged one may cost less.", "The remaining notes are on the crystal's structure and ground state.", "The gap in r²SCAN is typically 20 to 30% too narrow, by our tests."], "structure": {"origin_choice": 2, "cell": {"a": 4.013, "c": 9.014}, "sites": [["Sr", "2c", 0.25, 0.25, 0.3412], ["Zn", "2a", 0.75, 0.25, 0], ["P", "2c", 0.25, 0.25, 0.8392], ["F", "2b", 0.75, 0.25, 0.5]], "relaxed_in": "r²SCAN", "starting_structure": "a measured one from the Crystallography Open Database"}, "values": {"formation_energy_with_its_atom_put_in_its_element_eV": 1.94, "the_same_with_no_atom_moved_eV": 2.4, "element_as": "hcp Zn (space group P6_3/mmc)", "change_of_net_moment_muB": 0.0}, "ground_state": {"method": "r²SCAN", "program": "dft", "energy_above_hull_meV_per_atom": 0, "magnetic_order": "none"}, "notes_on_the_results": {"notes": ["Relaxing moves the nearest atoms: 4 P by 0.07 Å outwards; 4 Zn by 0.19 Å inwards.", "The crystal's gap in r²SCAN is 1.19 eV, and the vacancy leaves 2.0 holes in the valence band or near it. Electrons or holes crowd the band of so small a cell, and an estimate of that, 0.09 eV, has been taken off the energy.", "A learned potential (PET-OMat) gave DFT its first guess, and found no other low minimum by pushing the atoms around this vacancy. Two further starting structures for DFT had a new bond between two of the vacancy's anions. Those gave no clearly lower form. Also relaxed: the same site from a starting structure with bonded anions, 0.60 eV higher (its largest move is P's 0.88 Å and its shortest new contact is P–P at 2.34 Å); the same site from a starting structure with bonded anions, 0.85 eV higher (its largest move is P's 0.84 Å and its shortest new contact is P–P at 2.36 Å)."]}, "run_times": {"this_property": ["The learned potential PET-OMat, relaxations of a supercell with a vacancy (63 atoms, 1 defect position): 28 s on 16 vCPUs (AMD EPYC).", "r²SCAN relaxation in a fixed cell, 4 runs (9 k-points): from 18 s (64 atoms, 4 steps) to 34 s (63 atoms, 6 steps) on 16 vCPUs (AMD EPYC), summing to 1.7 min.", "r²SCAN single point, 7 runs (63 atoms): from 15 s (16 k-points) to 40 s (9 k-points, spin-polarised) on 16 vCPUs (AMD EPYC), summing to 3.5 min.", "r²SCAN single point, 3 runs: from 6 s (8 atoms, 72 k-points) to 37 s (63 atoms, 9 k-points) on 4 vCPUs (AMD EPYC), summing to 53 s.", "Together these used 95 vCPU-minutes.", "Its runs, timed or not, include those on the perfect crystal, but not any shared ones behind its element's energy."]}}